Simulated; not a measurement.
{"formula": "Ba2CrSbO6", "space_group": "Fm-3m", "property": "lattice thermal conductivity", "of": {"temperature_K": 300}, "method": {"name": "the phonons' Boltzmann equation with three-phonon, four-phonon and isotope scattering but none by spins, and wave-like tunnelling between branches, on forces from r²SCAN+U", "program": "The DFT code, phono3py 4.13 and FourPhonon 1.3, with our own scripts for the force constants", "known_error": "In our test of r²SCAN near 300 K on 44 crystals that are bonded in three dimensions, it lay typically 13% above single crystals' measured values and 50% above polycrystals', and one in ten was off by a factor of 2. None of those was a metal or a magnet, or held hydrogen."}, "notes": ["The crystal is taken as perfectly ordered, and any mixing of its elements on one kind of site, as in a solid solution, would usually lower the conductivity, and greatly if their masses differ widely.", "The conductivity is a mean over directions, for the perfect lattice as it is at 0 K, whether or not that survives to this temperature.", "The force constants were fitted to the forces in 26 randomly displaced supercells, with Born charges found by perturbation theory with PBEsol+U, on the crystal as relaxed in that, with a U of 2.8 eV on Cr.", "The strongest bonds set the cubic forces' share, which says little of a loosely held atom.", "The carriers' medians are weighted by the heat that each mode carries, and that of the free path needn't be the product of the other two. These medians follow whichever modes still carry the heat, so more scattering can raise them.", "Branches are counted from the lowest at each wavevector.", "The phonons' mesh has 729 wavevectors, and a listed mode's share of the heat is that of all its equivalent wavevectors together. The modes nearest Γ also stand for the longer waves that the mesh misses, so their shares, and those of the lowest frequencies, depend on the mesh.", "Tunnelling between branches is in the conductivity, and is left out of the shares of the heat and of the medians.", "The heat capacity and the diffusivity too are the vibrations' alone.", "Wavevectors q are in the reciprocal axes of the conventional cell.", "The values leave out spin–orbit coupling.", "The remaining notes are on the crystal's structure and ground state.", "In our tests on oxides, the gap in r²SCAN with a U missed measured ones by 0.5 eV on average, and was about as often too wide as too narrow.", "r²SCAN+U can choose the wrong magnetic order, or give one to a crystal that really has none."], "values": {"conductivity_W_per_m_K": 9.7, "isotopically_pure_conductivity_W_per_m_K": 9.7, "conductivity_in_100_nm_grains_W_per_m_K": 5.8, "frequency_below_which_heat_is_carried_in_100_nm_grains_cm-1": {"50%": 96, "90%": 267}, "percent_of_heat_by_the_lowest_three_branches_in_100_nm_grains": 59, "lattice_thermal_diffusivity_mm2_per_s": 3.8, "isochoric_heat_capacity_MJ_per_m3_K": 2.57, "heat_carriers": {"median_free_path_nm": 69, "median_speed_km_per_s": 3.4, "median_lifetime_ps": 15, "percent_of_heat_capacity_that_carries_half_the_heat": 0.64}, "frequency_below_which_heat_is_carried_cm-1": {"50%": 73, "90%": 213}, "percent_of_heat_by_frequency_cm-1": {"0 to 50": 17, "50 to 100": 53, "100 to 150": 8, "150 to 200": 10, "200 to 250": 4, "250 to 300": 3, "over 300": 4}, "percent_of_heat_by_branch": {"1": 20, "2": 24, "3": 31, "4": 1, "5": 0, "6": 2, "7 to 30": 21}, "modes_that_carry_the_most_heat": [{"branch": 3, "at": "q = (1/9, 1/9, 1/9)", "equivalent_wavevectors": 8, "frequency_cm-1": 53, "speed_km_per_s": 6.4, "lifetime_ps": 49, "percent_of_heat": 13.4}, {"branch": 3, "at": "q = (1/3, 1/9, 1/9)", "equivalent_wavevectors": 24, "frequency_cm-1": 93, "speed_km_per_s": 5.1, "lifetime_ps": 14, "percent_of_heat": 5.2}, {"branch": 2, "at": "q = (2/9, 2/9, 0)", "equivalent_wavevectors": 12, "frequency_cm-1": 51, "speed_km_per_s": 3.6, "lifetime_ps": 41, "percent_of_heat": 4.2}, {"branch": 2, "at": "q = (2/9, 0, 0)", "equivalent_wavevectors": 6, "frequency_cm-1": 37, "speed_km_per_s": 3.9, "lifetime_ps": 58, "percent_of_heat": 4.1}, {"branch": 1, "at": "q = (2/9, 0, 0)", "equivalent_wavevectors": 6, "frequency_cm-1": 37, "speed_km_per_s": 3.9, "lifetime_ps": 58, "percent_of_heat": 4.1}, {"branch": 3, "at": "q = (2/9, 2/9, 0)", "equivalent_wavevectors": 12, "frequency_cm-1": 82, "speed_km_per_s": 5.6, "lifetime_ps": 17, "percent_of_heat": 4.0}, {"branch": 2, "at": "q = (1/3, 1/9, 1/9)", "equivalent_wavevectors": 24, "frequency_cm-1": 58, "speed_km_per_s": 3.4, "lifetime_ps": 24, "percent_of_heat": 4.0}, {"branch": 3, "at": "q = (2/9, 0, 0)", "equivalent_wavevectors": 6, "frequency_cm-1": 58, "speed_km_per_s": 6.0, "lifetime_ps": 23, "percent_of_heat": 3.8}], "heat_capacity_weighted_anharmonic_linewidth_percent_of_frequency": 1.6, "cubic_forces_at_classical_thermal_displacements_percent_of_harmonic": 17, "four_phonon_percent_of_heat_carrying_phonons_scattering": 5, "tunnelling_percent_of_conductivity": 3}, "structure": {"cell": {"a": 8.066}, "sites": [["Ba", "8c", 0.25, 0.25, 0.25], ["Cr", "4a", 0, 0, 0], ["Sb", "4b", 0.5, 0.5, 0.5], ["O", "24e", 0.2523, 0, 0]], "relaxed_in": "r²SCAN+U (U = 1 eV on Cr)", "starting_structure": "a calculated one from the Alexandria database"}, "ground_state": {"method": "r²SCAN+U", "program": "dft", "energy_above_hull_meV_per_atom": 0, "magnetic_order": "antiferromagnetic"}, "notes_on_the_results": {"notes": ["The forces are those of the antiferromagnetic state that was calculated, at 0 K. Its spins then have less symmetry than the crystal, so the fit averages the force constants over their domains, and misses the harmonic forces by 1.0%. Heat that the spins carry is left out, and so is their scattering of phonons. That scattering would lower the lattice's part, above all where the spins are disordered. In our test at 300 K, MnF₂, MnO and MnTe, and NiO and Fe₂O₃ with a U, came out at 0.7 to 1.4 times their measured conductivities, but Cr₂O₃ at 3.4 times.", "The conductivity would be 6% higher without four-phonon scattering, and unchanged in the relaxation-time approximation.", "Our own correction for the longest sound waves, which phono3py's mesh samples poorly, gives 16% of the conductivity.", "The grains' walls are taken to scatter every phonon. The conductivity in grains includes 0.32 W/(m K) of tunnelling, which was calculated again with the walls' scattering added to the modes' widths.", "Tunnelling isn't calculated again for the mean values without four-phonon scattering and with one isotope of each element, but is held at 0.32 W/(m K).", "By the fitted force constants, the lowest optical mode at Γ is 133 cm⁻¹, with 100% of its kinetic energy on Ba; and the lowest mode of the waves that double the cell, at L, is 100 cm⁻¹, moving the atoms mostly across the wavevector, with 78% of its kinetic energy on Ba and 15% on Sb. A mode can be low because its atoms are heavy, so these shares needn't show which atom is held most loosely.", "A separate calculation of its harmonic spectrum, by frozen waves, found no imaginary mode at its own wavevectors."]}, "run_times": {"this_property": ["Drawing of randomly displaced supercells: 1 s on 4 vCPUs (AMD EPYC).", "r²SCAN+U single point, 30 runs (spin-polarised): from 21 s (60 atoms, 2×2×2 k-mesh) to 94 s (100 atoms, 12 k-points) on 16 vCPUs (AMD EPYC), summing to 22 min.", "PBEsol+U single point, 2 runs (20 atoms, spin-polarised): 9 s (36 k-points) and 23 s (150 k-points) on 4 vCPUs (AMD EPYC).", "PBEsol+U relaxation (20 atoms, 36 k-points, spin-polarised, 5 steps): 20 s on 4 vCPUs (AMD EPYC).", "PBEsol+U single point with band energies (20 atoms, 150 k-points, bands at 44 k-points, spin-polarised): 13 s on 16 vCPUs (AMD EPYC).", "PBEsol+U single point with band energies (20 atoms, 150 k-points, bands at 3 k-points, spin-polarised): 23 s on 4 vCPUs (AMD EPYC).", "PBEsol+U DFPT permittivity and Born charges with their ground state (20 atoms, 96 k-points, further k-points of its own for the field's response, spin-polarised): 37 s on 16 vCPUs (AMD EPYC).", "phono3py and FourPhonon, phonon Boltzmann transport with three-phonon scattering and randomly sampled four-phonon processes, after a fit of force constants to given forces (10 atoms, 729 three-phonon q-points): 64 s on 16 vCPUs (AMD EPYC).", "Together these used 6.6 vCPU-hours."]}}